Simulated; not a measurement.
{"formula": "Fr2NaEuCl6", "space_group": "Fm-3m", "property": "refractive index and optical absorption", "method": {"name": "r²SCAN+rVV10 by independent particles, moved to HSE06's gap, without excitons, local fields, phonons or spin–orbit coupling", "program": "dft", "known_error": "We have no test on magnets, and in our tests on 54 other crystals with direct gaps over 1.2 eV, it missed the refractive index measured below the gap by 3% on average."}, "notes": ["Spin–orbit coupling, which is left out, splits a partly filled f shell, and may change the gap and this spectrum markedly.", "The onsets share the error of HSE06's gap. We have no test on trivalent europium, whose empty 4f level may set the gap, and in our tests on three chalcogenides of divalent europium, whose gaps start from 4f levels, HSE06 was 1 to 1.5 eV narrower than the measured gap.", "The remaining notes are on the crystal's structure and ground state.", "Nearly all the compounds of Fr from which the hull is built are copies of like elements' compounds, so a missing competing phase is likelier than usual.", "r²SCAN puts Eu's filled 4f levels too high, which narrows the gap of a compound of divalent Eu or closes it, and its volume can be 5% too small. It also binds trivalent Eu too weakly, by about 0.6 eV for each Eu atom beyond its usual error, in our test against measurement.", "Beside the open 4f shell of trivalent Ce, Eu or Yb, the gap in r²SCAN+rVV10 usually opens at the 4f levels, and was 4 to 8 times too narrow in our tests on five oxides.", "r²SCAN+rVV10 can choose the wrong magnetic order, or give one to a crystal that really has none."], "caution": "Some of these results are doubtful; see the notes after them.", "values": {"refractive_index_at_long_wavelengths": 1.69, "electronic_permittivity": 2.87, "refractive_index_at_589_nm": 1.75, "abbe_number": null, "onset_of_direct_absorption_at_1_per_μm_eV": 2.58, "onset_above_band_gap_eV": 0.08, "onset_of_direct_absorption_at_10_per_μm_eV": 7.74, "direct_absorption_at_589_nm_per_μm": 0, "efficiency_of_an_ideal_solar_cell_0.5_μm_thick_by_direct_absorption_percent": 10.3}, "structure": {"cell": {"a": 10.779}, "sites": [["Fr", "8c", 0.25, 0.25, 0.25], ["Na", "4a", 0, 0, 0], ["Eu", "4b", 0.5, 0.5, 0.5], ["Cl", "24e", 0.2521, 0, 0]], "relaxed_in": "r²SCAN+rVV10", "starting_structure": "a guess, made by putting other elements into another crystal's structure, with its cell estimated from like compounds, by learned potentials and a fit to DFT's volumes"}, "ground_state": {"method": "r²SCAN+rVV10", "program": "dft", "energy_above_hull_meV_per_atom": 0, "magnetic_order": "ferromagnetic", "kind_of_order_is_decided_in_this_method": false}, "notes_on_the_results": {"notes": ["Every transition is moved up by 2.07 eV, which makes the least direct gap 2.57 eV, as in HSE06. The band gap in HSE06 is 2.51 eV, and without phonons nothing is absorbed between the two.", "The transition across r²SCAN+rVV10's least direct gap, at L, is forbidden or nearly so: its Kane energy 2|p|²/m is under 0.01 eV. No transition at that point up to 3.0 eV higher has a mean Kane energy of 1 eV.", "The polarisations' onsets lie close together: their spread, from where one reaches 1 per μm to where all do, is 0.06 eV.", "Up to 10 eV, the mean ε₂, smoothed by 0.1 eV, has peaks of 0.76 at 2.8 eV, 0.46 at 4.5 eV and 2.7 at 9.1 eV.", "The mean index rises by 0.1364 from 656 to 486 nm, for an Abbe number of 5.5, which doesn't count, since the crystal absorbs at or near those wavelengths.", "Sunlight (AM1.5G) offers 6.1 mA/cm² above the band gap of 2.51 eV, of which a film 500 nm thick on a mirror, with no reflection at its front, absorbs 5.1 by direct transitions. With only the radiative loss of a perfect absorber with that gap, a film's efficiency would be 10.3%. That is as uncertain as the absorption near the edge.", "The shift exceeds the gap that it corrects, so the strength of the absorption near the edge is uncertain. Where that absorption is strong, the index is uncertain too, even at long wavelengths. In a magnet one shift for all transitions is crude, and those within an ion's own shell, which colour many such crystals, are missing. Its magnetic order, with its orbitals, has less symmetry than the given structure, and so adds to any difference between polarisations. Domains, or warmth, would average that part out. r²SCAN+rVV10 misplaces the f levels of Eu, so the transitions from or to them are unreliable.", "The order of its spins splits polarisations that the given structure makes alike, so the spread of the onsets is unsure, and the birefringence may owe something to that order.", "The remaining notes are on the crystal's structure and ground state.", "Its Eu has a moment of about 6 μB, which marks it as trivalent, or nearly so. The real trivalent ion has no moment in its ground state, since its orbital moment, which is left out here, cancels its spin. r²SCAN+rVV10 also puts its one empty majority-spin 4f level at or just above the Fermi level, which closes any real gap or makes it far too narrow.", "The magnetic order is undecided, since the lowest states are too close to rank with confidence. The spins lie 7.6 Å or more apart and hardly couple, so they would be paramagnetic at all but the lowest temperatures.", "A distortion to a lower symmetry strains the crystal by up to 0.8% and shifts atoms by up to 0.01 Å, which is averaged out in the structure that is given."]}, "run_times": {"this_property": ["HSE06 single point with band energies (10 atoms, 3×3×3 k-mesh, bands at 3 k-points, spin-polarised): 35 s on 32 vCPUs (Intel Xeon).", "r²SCAN+rVV10 single point with independent-particle optics (10 atoms, 5×5×5 k-mesh, 67 empty bands, k·p interpolation between the k-points, spin-polarised): 20 min on 4 vCPUs (Intel Xeon).", "r²SCAN+rVV10 single point with independent-particle optics (10 atoms, 5×5×5 k-mesh, 1 k-point for the optics, 26 empty bands, spin-polarised): 21 s on 16 vCPUs (AMD EPYC).", "Together these used 1.7 vCPU-hours."]}}